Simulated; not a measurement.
{"formula": "TlYCrCl6", "space_group": "C2", "property": "magnetocrystalline anisotropy and orbital moments", "method": {"name": "r²SCAN with spin–orbit coupling, in the projected form, by second variation", "program": "dft", "known_error": "Our tests hardly cover such a crystal, and so don't give its error. r²SCAN has no unique form for spins that can tilt. On 60 random magnets with small cells, in the DFT code but with older PAW data and coarser k-meshes, the spin–orbit part in its multicollinear form, which we trust less, differed from the projected form's by a median of 21%, and had the other sign for 6. In the projected form, second variation came within 10% of self-consistent runs for 56 of the 58 of those that had both."}, "notes": ["These values belong to the calculated collinear order, which may well not be the real one, and another order would have others.", "With so heavy an element, second variation can be a third off a self-consistent result.", "None of the insulators with first-row d³ or high-spin d⁵ ions that we set against measurement had a measured anisotropy over 0.3 meV per magnetic atom. Where the calculated one was larger, PBE and r²SCAN have differed by as much as a factor of two or three.", "The anisotropy is for 0 K, and includes the dipolar energy. We haven't tested the orbital moments against measurements.", "The remaining notes are on the crystal's structure and ground state.", "In our tests on five chlorides and bromides, the gap in r²SCAN with a U was up to 1.5 eV too narrow.", "r²SCAN+U+rVV10 can choose the wrong magnetic order, or give one to a crystal that really has none."], "caution": "Some of these results are doubtful; see the notes after them.", "structure": {"cell": {"a": 6.901, "b": 11.273, "c": 6.809, "beta": 93.08}, "sites": [["Tl", "2a", 0, 0, 0], ["Y", "2b", 0, 0.3317, 0.5], ["Cr", "2b", 0, 0.6718, 0.5], ["Cl", "4c", 0.1244, 0.5176, 0.716], ["Cl", "4c", 0.1773, 0.8191, 0.6965], ["Cl", "4c", 0.1878, 0.1922, 0.7442]], "relaxed_in": "r²SCAN+U+rVV10 (U = 1 eV on Cr)", "starting_structure": "a calculated one from the Alexandria database"}, "values": {"anisotropy_constant_MJ_per_m3": 0.23, "anisotropy_energy_meV_per_magnetic_atom": 0.38, "easy_axis": "[1 0 −0.72]", "hard_axis": "[0.73 0 1]", "direction_is_clear_of_the_known_error": null, "spin_magnetisation_T": 0.18, "orbital_moments_μB": {"spins along [1 0 −0.72]": {"Cr": -0.029}, "spins along b": {"Cr": -0.009}}}, "ground_state": {"method": "r²SCAN+U+rVV10", "program": "dft", "energy_above_hull_meV_per_atom": 43, "magnetic_order": "ferromagnetic", "kind_of_order_is_decided_in_this_method": false}, "notes_on_the_results": {"notes": ["These values may be far off, even in sign, since it is an insulator whose Cr has 4 of one spin's d orbitals, and none of the other's, over 80% full.", "Spin–orbit coupling is added to the collinear state by second variation. In r²SCAN the spin moments within atomic spheres are Cr 3.44 μB. This calculation leaves out the U, so its moments and gap differ from the ground state's. Without spin–orbit coupling, and on a rough k-mesh, the gap is about 1.2 eV.", "The easiest direction comes out as [1 0 −0.72]. Spins along b cost 0.379 meV per magnetic atom more, and along [0.73 0 1], the hardest, 0.400. The barrier between the first two is K = 0.230 MJ/m³.", "In meV per magnetic atom, the energy along b less that along [1 0 −0.72] is made of +0.379 from spin–orbit coupling in second variation and +0.000 from the dipolar fields between the atoms (without a sample's shape). Half the change in each element's spin–orbit energy is Tl +0.005, Y −0.001, Cr +0.412, Cl −0.035. That splits what two elements cause together equally between them, and would add up to the first part if second order were exact.", "Orbital moments are means over a site's atoms, projected on orthogonalised (Löwdin) atomic orbitals, in second variation, and positive where parallel to the atom's spin.", "The anisotropy field 2|K|/M would be 3.27 T and the hardness 3.05, but no field, magnetic hardness or energy product is given as a value where μ₀M is under 0.2 T.", "The dipolar part is summed over the spin density of the run without spin–orbit coupling. It leaves out each atom's field on itself, taking an atom to be all the points that lie nearest to it. With touching spheres as the atoms, it would be +0.008 meV per magnetic atom, in place of +0.000.", "In its projected form, r²SCAN sees the spin density only along the direction that is being tested, so a tilt of the spins away from that direction has no exchange field.", "The finest k-mesh has 288 points, with a smearing of 0.05 eV. The directions are compared by their free energies at that smearing. The PAW data and the cutoff, of 528 eV, are the defaults of the DFT code.", "The remaining notes are on the crystal's structure and ground state.", "The magnetic order is undecided, since the lowest states are too close to rank with confidence.", "The gap depends on the order: in r²SCAN+U+rVV10 and on the same k-points, another state, with opposed spins and no net moment, has a gap that is 0.09 eV wider."]}, "run_times": {"this_property": ["r²SCAN single point (9 atoms, 36 k-points, spin-polarised): 26 s on 4 vCPUs (Intel Xeon).", "NumPy and SciPy, dipolar sum over the spin density: 10 s on 4 vCPUs (Intel Xeon).", "r²SCAN single point with force-theorem magnetic anisotropy, continued from the converged state, 2 runs (9 atoms, 36 k-points, spin-polarised): 52 s and 2.6 min (288-point k-mesh for the non-self-consistent bands) on 4 vCPUs (Intel Xeon).", "Together these used 16 vCPU-minutes."]}}